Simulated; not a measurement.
{"formula": "TiPdPt", "space_group": "Pnma", "property": "Bader charges", "method": {"name": "r²SCAN, with Bader's analysis of the density", "program": "our DFT code", "known_error": "In our tests on over 100 crystals, our DFT code's and VASP's mean charges of an element differed by 0.01 e in the median, and by about 0.3 e at most, in perchlorates, where our DFT code's match a calculation with all the electrons."}, "notes": ["A Bader charge is not an oxidation state: in a salt it's usually smaller, and in an alloy it also counts how the atoms share the space.", "Our own script averages the atoms' charges, and gives any maximum of the density on a bond between two like atoms of a non-metal or metalloid to those atoms.", "Electrons between the atoms, as in an electride, count as an atom's unless the density has a maximum there.", "The values leave out spin–orbit coupling."], "caution": "The crystal's structure or ground state is in some doubt; see the notes after the results.", "structure": {"cell": {"a": 5.003, "b": 4.428, "c": 8.228}, "sites": [["Ti", "4c", 0.1706, 0.25, 0.1413], ["Pd", "4c", 0.141, 0.25, 0.8202], ["Pt", "4c", 0.1642, 0.25, 0.4762]], "relaxed_in": "r²SCAN", "starting_structure": "a calculated one from the Alexandria database"}, "values": {"mean_charges_e": {"Ti": 1.59, "Pd": -0.54, "Pt": -1.05}, "mean_basin_volumes_Å3": {"Ti": 9.3, "Pd": 16.7, "Pt": 19.6}}, "ground_state": {"method": "r²SCAN", "program": "our DFT code", "energy_above_hull_meV_per_atom": 20, "magnetic_order": "none"}, "notes_on_the_results": {"notes": ["The remaining notes are on the crystal's structure and ground state.", "Started from a learned potential's guess instead, DFT relaxes the crystal into another form, with space group Pnma and 15.16 Å³ per atom, which is 10 meV per atom lower, and which the energy above the hull doesn't count."]}, "run_times": {"this_property": ["Our DFT code, r²SCAN single point with Bader charges (12 atoms, 448 k-points): 31 s on 4 vCPUs (AMD EPYC)."]}}